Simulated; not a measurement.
{"formula": "LaNiPtSn2", "space_group": "P2_1/m", "property": "Bader charges", "method": {"name": "r²SCAN, with Bader's analysis of the density", "program": "our DFT code", "known_error": "In our tests on over 100 crystals, our DFT code's and VASP's mean charges of an element differed by 0.01 e in the median, and by about 0.3 e at most, in perchlorates, where our DFT code's match a calculation with all the electrons."}, "notes": ["Sites are numbered by element in the order of the structure's list, and are given only where an element's atoms differ by 0.05 e or more.", "A Bader charge is not an oxidation state: in a salt it's usually smaller, and in an alloy it also counts how the atoms share the space.", "Our own script averages the atoms' charges, and gives any maximum of the density on a bond between two like atoms of a non-metal or metalloid to those atoms.", "Electrons between the atoms, as in an electride, count as an atom's unless the density has a maximum there.", "The values leave out spin–orbit coupling."], "structure": {"cell": {"a": 4.581, "b": 4.5, "c": 10.478, "beta": 92.71}, "sites": [["La", "2e", 0.2242, 0.25, 0.2368], ["Ni", "2e", 0.825, 0.25, 0.0023], ["Pt", "2e", 0.2649, 0.25, 0.638], ["Sn", "2e", 0.3032, 0.25, 0.8936], ["Sn", "2e", 0.751, 0.25, 0.5013]], "relaxed_in": "r²SCAN", "starting_structure": "a calculated one from the Open Quantum Materials Database"}, "values": {"mean_charges_e": {"La": 1.6, "Ni": -0.56, "Pt": -1.51, "Sn": 0.24}, "charges_of_unlike_sites_e": {"Sn1": -0.03, "Sn2": 0.5}, "mean_basin_volumes_Å3": {"La": 22.6, "Ni": 16.4, "Pt": 26.5, "Sn": 21.2}}, "ground_state": {"method": "r²SCAN", "program": "our DFT code", "energy_above_hull_meV_per_atom": 3, "magnetic_order": "none"}, "run_times": {"this_property": ["Our DFT code, r²SCAN single point with Bader charges (10 atoms, 432 k-points): 21 s on 16 vCPUs (AMD EPYC)."]}}